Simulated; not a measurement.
{"material": "amorphous SiO₂/largely crystalline HfO₂ with an oxide layer of 50% In and 50% Sc", "family": "dipole layers between amorphous silica and largely crystalline hafnia", "design": {"dopant": "In", "codopant": "Sc", "share": 50}, "added_cations_1e14_per_cm2": {"In": 3.63, "Sc": 3.63}, "method": "Learned potentials made this structure. NEP89 quenched the two films, and PET-MAD relaxed them, and then, with every mass set to 25 u, melted the middle of the stack at 5000 K, held it at 3200 K for 4.5 ps, cooled it to 1400 K in 9 ps and then to 100 K, and relaxed it. r²SCAN at 500 eV (PAW, Γ point, dipole correction) then relaxed it for up to 12 steps, towards 0.12 eV/Å. Atoms tagged 0 stayed where the potentials put them, and those tagged 2 moved as one body. The undoped stacks' and crystalline oxides' values were calculated beforehand in the DFT code, with the same PAW files. A threshold shift is the vacuum step of a blank, which is the same stack with a layer of HfO₂, less this stack's.", "check_against_measurements": "This method missed its check: for six elements, differences between mean shifts were 0.32 V off, where 0.25 was allowed and predicting no change gives 0.44. That supports a large change's direction, and not its size. The other quantities are unchecked. No measured shift was compared for In. Measured with Sc alone, in other stacks: −0.05 V for a whole film of its oxide, with fixed charge taken out (Adachi et al., ECS Transactions 11(4), 157, 2007).", "limits": "There is no silicon channel, gate metal or fixed charge, and the layer was put at the interface by hand. The potentials have no explicit long-range electrostatics. PET-MAD's energies favour large dipoles more than r²SCAN's do, so it probably exaggerates differences between layers. The slab's free faces can set its gap. The melt's height is fixed by an assumed volume for each oxide, which the added thickness mostly repeats.", "note": "This is one small glass. Its step scatters from glass to glass by 0.6 to 1.2 V, depending on the layer, so only the mean of many is a prediction. A state's shares are as the DFT code divides it among the atoms, and another division would give other shares.", "zero_of_the_shifts": "The blank only adds HfO₂ to HfO₂, which should shift nothing, yet its vacuum step lies 0.26 ± 0.05 V from that of the stack with no layer, for an unknown cause. So the zero of these shifts is unsure by about that much, and those from the blank were mostly more negative than the measured ones. This layer's mean shift is negative from the blank and positive from the stack with no layer, so the calculation doesn't show which way it moves a threshold.", "threshold_shift_of_all_cells_V": {"mean": -0.08, "standard_error": 0.066, "cells": 127, "mean_from_the_stack_with_no_layer": 0.192}, "r2SCAN": {"vacuum_step_hafnia_less_silica_eV": -2.66, "slab_gap_eV": 2.014, "highest_filled_state_shares": {"O": 0.96, "Si": 0.02, "Hf": 0.0, "Sc": 0.01, "In": 0.0}, "lowest_empty_state_shares": {"O": 0.46, "Si": 0.0, "Hf": 0.16, "Sc": 0.0, "In": 0.37}, "threshold_shift_V": 1.199, "largest_force_left_eV_per_angstrom": 0.079, "dopants": {"In": {"effective_coordination_number": 4.33, "oxygen_bond_angstrom": 2.115, "share_of_its_oxygens_on_Si": 0.41, "share_of_its_oxygens_on_Hf": 0.65}, "Sc": {"effective_coordination_number": 4.58, "oxygen_bond_angstrom": 2.053, "share_of_its_oxygens_on_Si": 0.47, "share_of_its_oxygens_on_Hf": 0.47}}, "Si_O_Si_bridges": 41, "oxygens_on_one_Si": 14, "O_O_bonds": 0}, "structure_from_the_learned_potentials": {"cell_angstrom": [10.5, 10.5, 29.0], "elements": "O Si O O O O O O O O O O O Si Si Si O O Si Si O O O O Si Si O Si Si O Si O Si O O O O Si O Si Si O O O Si O O O O O Si O O O O O O O Si O Si O Si O O Si Si Si Si O O O Hf O O Hf Hf O O O O O O O O O O O O Hf O O O Hf O Hf O O O O O O Hf O Hf O O Hf Hf Hf O O Hf O O O Hf Hf O O O O Hf O Hf Hf O Hf O Hf O Hf O O Hf Hf O O O Hf O O O Hf O O Sc In O Sc O O Sc O O O O Sc O In In O O In", "tags": "01100111000100001100110111110001100100111000001010010110000111100011001111121122222111212221111211212221112211212222112211212122112221122211121211111111111111111111", "positions_angstrom": [[9.02, 7.674, 6.244], [8.208, 8.262, 12.365], [3.177, 6.709, 10.983], [6.569, 7.898, 8.854], [5.704, 0.952, 7.896], [0.402, 9.338, 15.078], [7.055, 7.25, 12.731], [2.713, 1.837, 9.68], [7.184, 9.766, 6.306], [5.627, 4.313, 5.678], [6.888, 3.154, 7.563], [3.673, 3.363, 11.736], [9.786, 10.264, 6.204], [10.114, 6.482, 6.582], [3.222, 9.884, 6.524], [6.782, 3.162, 5.934], [9.449, 8.201, 13.389], [0.701, 6.049, 19.421], [4.653, 4.762, 6.944], [9.652, 3.538, 6.218], [5.812, 6.122, 10.644], [0.844, 5.932, 10.613], [3.261, 10.345, 8.076], [5.243, 2.75, 9.904], [5.926, 6.17, 12.282], [2.278, 6.014, 9.848], [2.026, 9.858, 10.368], [8.342, 2.31, 15.682], [9.175, 4.836, 8.84], [6.327, 1.685, 5.444], [5.993, 0.391, 6.372], [7.052, 10.33, 10.297], [2.108, 9.915, 12.003], [0.166, 2.249, 6.077], [3.303, 5.57, 6.519], [9.369, 5.316, 12.424], [5.41, 5.811, 7.91], [2.508, 6.942, 6.936], [3.352, 0.322, 12.458], [4.442, 0.91, 13.481], [7.669, 8.959, 9.55], [2.224, 7.022, 8.529], [3.272, 8.268, 6.444], [9.987, 6.098, 8.174], [8.67, 9.215, 6.734], [1.891, 0.118, 5.903], [8.478, 8.213, 10.763], [4.352, 3.371, 7.78], [5.765, 1.105, 12.501], [10.084, 5.055, 5.772], [0.534, 0.724, 6.606], [9.642, 4.116, 10.185], [1.067, 7.062, 6.225], [2.373, 8.452, 12.692], [6.281, 4.736, 12.926], [8.748, 9.251, 8.356], [8.274, 3.358, 5.363], [9.363, 3.619, 7.802], [5.638, 2.512, 8.369], [3.717, 2.188, 14.28], [7.134, 0.626, 11.769], [7.821, 9.888, 12.688], [10.5, 4.779, 11.406], [4.597, 10.316, 5.804], [0.81, 0.624, 8.236], [6.348, 6.304, 9.109], [3.59, 3.134, 10.17], [3.067, 6.992, 12.573], [2.168, 0.381, 9.126], [7.698, 5.417, 9.104], [8.16, 1.86, 11.934], [2.894, 4.528, 9.535], [8.998, 4.937, 16.639], [10.41, 0.94, 19.606], [7.261, 6.195, 20.093], [1.981, 0.69, 23.205], [9.142, 6.42, 19.613], [6.714, 2.304, 15.885], [3.73, 7.089, 23.636], [3.73, 9.896, 23.577], [7.229, 9.898, 23.585], [7.232, 1.839, 23.635], [3.731, 4.647, 23.582], [7.872, 0.939, 18.883], [8.796, 6.965, 17.67], [1.828, 7.696, 17.181], [8.971, 4.693, 21.629], [10.471, 8.335, 19.981], [8.979, 7.415, 21.821], [8.98, 0.693, 23.207], [5.479, 9.941, 21.623], [1.521, 3.716, 14.993], [0.891, 3.637, 12.075], [5.377, 5.861, 19.721], [0.383, 3.309, 20.024], [1.981, 5.941, 23.209], [5.594, 4.454, 18.343], [4.627, 6.842, 13.0], [8.97, 9.942, 21.623], [3.294, 6.029, 19.501], [7.228, 4.649, 23.59], [5.48, 4.693, 21.628], [5.482, 0.692, 23.209], [4.328, 0.705, 19.482], [5.292, 2.442, 19.18], [1.973, 9.697, 18.737], [3.73, 1.837, 23.635], [0.231, 3.278, 22.109], [1.995, 7.686, 19.188], [1.936, 4.487, 19.394], [1.978, 4.689, 21.627], [8.626, 0.846, 15.076], [3.732, 8.527, 22.106], [1.981, 2.162, 21.817], [5.481, 7.414, 21.824], [1.978, 9.938, 21.622], [1.16, 9.719, 16.892], [5.597, 4.043, 16.351], [0.228, 9.897, 23.575], [0.231, 7.089, 23.635], [9.796, 9.519, 17.491], [5.408, 7.419, 18.47], [0.231, 8.526, 22.105], [7.67, 8.555, 15.492], [7.231, 3.282, 22.112], [9.093, 9.927, 19.334], [7.232, 7.091, 23.637], [3.731, 3.278, 22.109], [1.776, 1.096, 16.732], [9.024, 2.588, 19.226], [0.232, 1.838, 23.634], [8.979, 5.943, 23.212], [5.483, 2.165, 21.823], [3.634, 3.251, 19.987], [2.768, 2.659, 16.146], [5.482, 5.942, 23.213], [8.981, 2.166, 21.821], [0.229, 4.647, 23.58], [1.987, 4.128, 17.465], [5.43, 9.421, 19.332], [8.704, 3.633, 14.823], [1.98, 7.412, 21.819], [9.064, 2.754, 17.092], [7.23, 8.532, 22.109], [7.328, 8.892, 19.952], [7.138, 3.066, 20.011], [9.577, 7.917, 15.506], [2.061, 0.829, 19.896], [9.07, 4.623, 18.637], [2.464, 3.78, 13.151], [3.762, 8.513, 20.067], [10.369, 6.022, 15.715], [9.806, 10.262, 13.646], [0.743, 0.1, 12.497], [2.305, 5.917, 13.566], [7.085, 5.461, 16.26], [4.549, 2.455, 17.287], [1.911, 5.544, 15.635], [3.921, 4.686, 15.704], [6.839, 7.574, 17.063], [6.655, 10.433, 15.624], [6.047, 9.692, 17.458], [4.913, 10.396, 14.643], [8.064, 3.78, 12.7]]}, "structure_after_r2SCAN": {"cell_angstrom": [10.5, 10.5, 29.0], "elements": "O Si O O O O O O O O O O O Si Si Si O O Si Si O O O O Si Si O Si Si O Si O Si O O O O Si O Si Si O O O Si O O O O O Si O O O O O O O Si O Si O Si O O Si Si Si Si O O O Hf O O Hf Hf O O O O O O O O O O O O Hf O O O Hf O Hf O O O O O O Hf O Hf O O Hf Hf Hf O O Hf O O O Hf Hf O O O O Hf O Hf Hf O Hf O Hf O Hf O O Hf Hf O O O Hf O O O Hf O O Sc In O Sc O O Sc O O O O Sc O In In O O In", "tags": "01100111000100001100110111110001100100111000001010010110000111100011001111121122222111212221111211212221112211212222112211212122112221122211121211111111111111111111", "positions_angstrom": [[9.02, 7.674, 6.244], [8.221, 8.154, 12.296], [3.16, 6.674, 10.994], [6.569, 7.898, 8.854], [5.704, 0.952, 7.896], [0.559, 9.015, 14.864], [7.052, 7.178, 12.694], [2.715, 1.831, 9.691], [7.184, 9.766, 6.306], [5.627, 4.313, 5.678], [6.888, 3.154, 7.563], [3.74, 3.381, 11.708], [9.786, 10.264, 6.204], [10.114, 6.482, 6.582], [3.222, 9.884, 6.524], [6.782, 3.162, 5.934], [9.502, 8.054, 13.256], [0.785, 5.694, 19.19], [4.653, 4.762, 6.944], [9.652, 3.538, 6.218], [5.788, 6.079, 10.627], [0.817, 5.964, 10.583], [3.261, 10.345, 8.076], [5.253, 2.749, 9.899], [5.942, 6.072, 12.254], [2.264, 6.01, 9.836], [2.049, 9.838, 10.358], [8.473, 2.038, 15.53], [9.175, 4.836, 8.84], [6.327, 1.685, 5.444], [5.993, 0.391, 6.372], [7.085, 10.287, 10.272], [2.228, 9.914, 11.975], [0.166, 2.249, 6.077], [3.303, 5.57, 6.519], [9.381, 5.283, 12.438], [5.41, 5.811, 7.91], [2.508, 6.942, 6.936], [3.495, 0.334, 12.344], [4.59, 0.845, 13.396], [7.68, 8.926, 9.524], [2.224, 7.022, 8.529], [3.272, 8.268, 6.444], [9.987, 6.098, 8.174], [8.67, 9.215, 6.734], [1.891, 0.118, 5.903], [8.483, 8.129, 10.703], [4.352, 3.371, 7.78], [5.92, 1.106, 12.477], [10.084, 5.055, 5.772], [0.534, 0.724, 6.606], [9.616, 4.117, 10.198], [1.067, 7.062, 6.225], [2.51, 8.469, 12.696], [6.335, 4.636, 12.882], [8.748, 9.251, 8.356], [8.274, 3.358, 5.363], [9.363, 3.619, 7.802], [5.638, 2.512, 8.369], [3.952, 2.138, 14.228], [7.247, 0.552, 11.728], [7.874, 9.781, 12.643], [10.506, 4.803, 11.384], [4.597, 10.316, 5.804], [0.81, 0.624, 8.236], [6.348, 6.304, 9.109], [3.598, 3.134, 10.146], [3.101, 6.964, 12.578], [2.168, 0.381, 9.126], [7.698, 5.417, 9.104], [8.31, 1.752, 11.875], [2.873, 4.522, 9.528], [9.041, 4.662, 16.472], [10.559, 0.538, 19.4], [7.332, 5.838, 20.003], [2.089, 0.308, 22.997], [9.191, 6.052, 19.442], [6.855, 2.001, 15.806], [3.838, 6.706, 23.428], [3.838, 9.513, 23.369], [7.337, 9.515, 23.377], [7.34, 1.457, 23.427], [3.839, 4.264, 23.374], [8.11, 0.545, 18.49], [8.769, 6.649, 17.559], [2.066, 7.249, 16.943], [9.078, 4.31, 21.421], [10.608, 7.981, 19.79], [9.087, 7.032, 21.613], [9.088, 0.31, 22.999], [5.587, 9.558, 21.416], [1.581, 3.53, 14.877], [0.946, 3.675, 11.995], [5.484, 5.47, 19.502], [0.481, 2.936, 19.82], [2.089, 5.558, 23.001], [5.74, 4.108, 18.101], [4.648, 6.718, 13.004], [9.077, 9.559, 21.415], [3.398, 5.671, 19.356], [7.336, 4.266, 23.382], [5.587, 4.31, 21.42], [5.59, 0.309, 23.001], [4.418, 0.364, 19.27], [5.374, 2.109, 18.904], [2.114, 9.291, 18.494], [3.838, 1.454, 23.427], [0.339, 2.895, 21.901], [2.112, 7.301, 18.984], [2.023, 4.142, 19.236], [2.086, 4.306, 21.419], [8.775, 0.569, 14.97], [3.84, 8.144, 21.898], [2.089, 1.78, 21.61], [5.589, 7.031, 21.616], [2.086, 9.555, 21.414], [1.424, 9.326, 16.606], [5.622, 3.755, 16.066], [0.336, 9.514, 23.367], [0.339, 6.706, 23.427], [10.061, 9.05, 17.24], [5.5, 7.06, 18.301], [0.339, 8.143, 21.897], [7.748, 8.332, 15.367], [7.338, 2.9, 21.904], [9.258, 9.528, 19.052], [7.34, 6.708, 23.43], [3.839, 2.895, 21.901], [1.915, 0.736, 16.488], [9.148, 2.213, 18.984], [0.34, 1.455, 23.426], [9.087, 5.56, 23.004], [5.591, 1.782, 21.615], [3.768, 2.923, 19.783], [2.782, 2.398, 15.968], [5.59, 5.559, 23.005], [9.089, 1.783, 21.613], [0.337, 4.264, 23.372], [2.087, 3.79, 17.331], [5.529, 9.054, 19.142], [8.755, 3.387, 14.672], [2.088, 7.029, 21.612], [9.272, 2.485, 16.891], [7.338, 8.149, 21.901], [7.454, 8.557, 19.731], [7.241, 2.608, 19.777], [9.653, 7.69, 15.369], [2.185, 0.415, 19.668], [9.114, 4.281, 18.472], [2.502, 3.792, 13.08], [3.856, 8.158, 19.871], [10.418, 5.793, 15.655], [9.933, 10.068, 13.539], [0.908, 0.132, 12.538], [2.306, 5.909, 13.567], [7.112, 5.176, 16.049], [4.587, 2.186, 17.054], [2.008, 5.412, 15.623], [3.966, 4.566, 15.601], [6.843, 7.239, 16.809], [6.738, 10.199, 15.493], [6.041, 9.377, 17.271], [5.0, 10.234, 14.494], [8.123, 3.68, 12.578]]}, "run_times": ["melt and quench of 2 cells with the learned potential PET-MAD, 64 runs (164 atoms): 2,557 to 7,213 s each on 4 vCPUs (AMD EPYC, Intel Xeon).", "r²SCAN relaxation, 128 runs (164 atoms): 101 to 719 s each on 16 vCPUs (AMD EPYC, Intel Xeon).", "HSE06 single point, 4 runs (164 atoms): 594 to 761 s each on 16 vCPUs (AMD EPYC, Intel Xeon)."]}